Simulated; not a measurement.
{"formula": "K2Sn2Si2O7", "space_group": "P-3m1", "property": "effective masses", "method": {"name": "r²SCAN without spin–orbit coupling or phonons, as the bare bands' conductivity masses, averaged over each edge's carriers at 300 K", "program": "The DFT code and BoltzTraP2 26.3.1", "known_error": "In our tests against HSE06 with spin–orbit coupling, r²SCAN's mean masses were 8% off for the electrons of 12 semiconductors and 13% off for the holes of nine, which were mostly too light."}, "notes": ["A carrier's mass is the harmonic mean over directions.", "The distance to the next band is the least at one k-point, among the states within 0.1 eV of the edge.", "The remaining notes are on the crystal's structure and ground state.", "The gap in r²SCAN is typically 20 to 30% too narrow, by our tests."], "values": {"electron_mass_mₑ": 0.56, "electron_masses_by_direction_mₑ": {"in the ab plane": 0.44, "along c": 1.2}, "electron_density_of_states_mass_mₑ": 0.95, "effective_density_of_conduction_states_at_300_K_per_cm3": 2.3e+19, "conduction_bottom_at": "K", "distance_to_the_next_conduction_band_eV": 2.59, "hole_mass_mₑ": 1.9, "hole_masses_by_direction_mₑ": {"in the ab plane": 2.1, "along c": 1.6}, "hole_density_of_states_mass_mₑ": 2.0, "effective_density_of_valence_states_at_300_K_per_cm3": 7e+19, "valence_top_at": "Γ", "distance_to_the_next_valence_band_eV": 1.24}, "structure": {"cell": {"a": 5.558, "c": 7.599}, "sites": [["K", "2d", "1/3", "2/3", 0.4073], ["Sn", "2d", "1/3", "2/3", 0.8801], ["Si", "2c", 0, 0, 0.216], ["O", "1a", 0, 0, 0], ["O", "6i", 0.1603, 0.8397, 0.7162]], "relaxed_in": "r²SCAN", "starting_structure": "a calculated one, made by putting other elements into a structure from the Materials Project or the Crystallography Open Database and relaxing it with the learned potential PET-OMat"}, "ground_state": {"method": "r²SCAN", "program": "dft", "energy_above_hull_meV_per_atom": 0, "magnetic_order": "none"}, "run_times": {"this_property": ["r²SCAN single point with band energies, 2 runs (13 atoms, 48 k-points): 10 s (bands at 29 k-points) and 11 s (bands at 38 k-points) on 4 vCPUs (AMD EPYC).", "r²SCAN single point with band energies, 4 runs (13 atoms, 48 k-points): from 6 s (bands at 179 k-points) to 10 s (bands at 320 k-points) on 16 vCPUs (AMD EPYC), summing to 33 s.", "BoltzTraP2, band interpolation and Boltzmann transport (13 atoms, 2 bands, 391 irreducible k-points): 13 s on 4 vCPUs (Intel Xeon).", "Together these used 11 vCPU-minutes."]}}